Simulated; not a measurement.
{"material": "amorphous MgO on 4H-SiC", "family": "amorphous insulators on GaN and silicon carbide", "design": {"channel": "4H-SiC", "host": "Mg", "guest": null, "share": 0.3, "nitrogen": 0}, "what": "one cell of amorphous MgO", "formula": "Mg66O66", "method": "Quenched from the melt with the learned potential PET-MAD, which also gave the vibrations, and relaxed with its cell in r²SCAN (our DFT code). The gap with vibrations is from one snapshot, so its difference from the gap at rest is noisy. A gap is at Γ. It passes over one filled level for every 20 anions, and up to as many empty ones that are spread over fewer than ten atoms. The optical permittivity is from r²SCAN in VASP.", "check_against_measurements": {"summary": "Barriers for holes were compared with 18 photoemission values from three groups, mostly of simple oxides on GaN. A change of insulator within one group's values was 0.63 eV off, against 1.03 eV for predicting no change, but among the metal oxides alone it was hardly better than predicting no change. Barriers for electrons failed the same check (1.6 eV off, no better than no change), and oxynitrides, the interface's own dipole and the other properties are unchecked.", "properties": {"barrier for holes": {"bar": "missed, with an error in a change of 0.63 eV, where 0.5 was allowed and predicting no change gives 1.03", "least_change_taken_as_resolved": "0.65 eV"}}, "failed": {"barrier for electrons": "an error in a change of 1.63 eV, against a bar of 0.50 and 1.60 for predicting no change"}}, "known_limit": "Against 12 measured cases on GaN and SiC, ten of this method's conduction edges were within about 0.8 eV, as often high as low. MgO's was about 3 eV too low, and that of an oxide of Al and Ti 1.5 eV too high. So a change in the barrier for electrons between insulators was no better than predicting none.", "caveats": ["By our own rule, a cell is partly crystallised if its cations' strongest Bragg peak is over half a perfect crystal's. Glassy ones have 0.15 to 0.4 of it, and some lie between.", "The hybrid's gaps of these glasses can miss those of real films by about 2 eV either way. Silica's is 9.9 eV against a measured 8.9 (Afanas'ev and Stesmans, 2000), and MgO's barriers on GaN are 2.3 eV for holes and 0.1 for electrons, against a measured 1.2 and 2.8 (Supardan and colleagues, 2019)."], "quench_ps": 14.4, "partly_crystallised": false, "density_g_cm3": 2.903, "optical_permittivity_zz": 2.892, "gap_ev": {"r2scan": 3.378, "hse06": 4.316, "dielectric_dependent_pbe0": 5.944, "dielectric_dependent_pbe0_with_vibrations": 5.703}, "cations": {"Mg": {"anions_around": 4.485, "median_bond_angstrom": 2.02}}, "largest_force_left_ev_angstrom": 0.039, "structure_from_learned_potential": {"lattice_angstrom": [[11.532, 0.0, 0.0], [0.0, 11.532, 0.0], [0.0, 0.0, 11.532]], "sites_fractional": [["Mg", 0.4173, 0.8594, 0.1477], ["Mg", 0.1469, 0.3454, 0.8588], ["O", 0.7761, 0.3227, 0.4266], ["O", 0.681, 0.1899, 0.1451], ["O", 0.2823, 0.114, 0.8864], ["O", 0.5582, 0.3967, 0.2698], ["Mg", 0.2111, 0.157, 0.7209], ["Mg", 0.2124, 0.0068, 0.0048], ["Mg", 0.0433, 0.5754, 0.4316], ["O", 0.9752, 0.1081, 0.0135], ["O", 0.5501, 0.7037, 0.6598], ["Mg", 0.0545, 0.7597, 0.0265], ["O", 0.0223, 0.8013, 0.1847], ["Mg", 0.9471, 0.9421, 0.9582], ["O", 0.5526, 0.964, 0.2025], ["O", 0.0925, 0.5135, 0.7906], ["Mg", 0.1316, 0.6421, 0.6879], ["Mg", 0.1531, 0.8894, 0.2642], ["Mg", 0.5361, 0.1018, 0.0945], ["O", 0.7101, 0.918, 0.76], ["O", 0.6693, 0.0906, 0.4092], ["O", 0.0561, 0.2326, 0.7679], ["O", 0.3057, 0.4076, 0.9358], ["Mg", 0.8996, 0.9709, 0.3882], ["O", 0.8813, 0.4842, 0.9146], ["O", 0.1858, 0.6477, 0.0361], ["O", 0.0683, 0.9371, 0.4112], ["Mg", 0.5336, 0.1425, 0.5373], ["Mg", 0.3646, 0.2479, 0.9623], ["O", 0.4314, 0.8769, 0.7555], ["Mg", 0.9269, 0.4118, 0.0635], ["Mg", 0.0796, 0.0604, 0.5292], ["Mg", 0.6738, 0.9136, 0.9337], ["O", 0.5642, 0.0398, 0.9369], ["O", 0.2043, 0.765, 0.7647], ["Mg", 0.3458, 0.7302, 0.6677], ["Mg", 0.8063, 0.1252, 0.0413], ["Mg", 0.1519, 0.804, 0.4845], ["Mg", 0.8533, 0.8293, 0.16], ["Mg", 0.5296, 0.4325, 0.8789], ["O", 0.6567, 0.7363, 0.9137], ["O", 0.9088, 0.7655, 0.9407], ["Mg", 0.0733, 0.5375, 0.9605], ["Mg", 0.8002, 0.2579, 0.2743], ["O", 0.6604, 0.5092, 0.5389], ["Mg", 0.6744, 0.5882, 0.695], ["Mg", 0.1796, 0.4168, 0.6015], ["Mg", 0.1002, 0.6402, 0.2057], ["O", 0.8071, 0.401, 0.1776], ["Mg", 0.574, 0.8805, 0.6611], ["O", 0.4305, 0.5846, 0.4082], ["Mg", 0.4039, 0.4698, 0.5471], ["Mg", 0.1749, 0.3862, 0.1609], ["O", 0.8854, 0.1101, 0.2622], ["Mg", 0.4186, 0.3032, 0.2583], ["O", 0.874, 0.5966, 0.4063], ["O", 0.2757, 0.5677, 0.6318], ["O", 0.789, 0.2004, 0.887], ["O", 0.0837, 0.3776, 0.019], ["O", 0.3504, 0.8934, 0.9999], ["O", 0.816, 0.8811, 0.5288], ["Mg", 0.114, 0.3338, 0.3919], ["O", 0.1391, 0.2174, 0.5233], ["Mg", 0.8395, 0.9863, 0.6611], ["Mg", 0.6189, 0.3709, 0.6524], ["Mg", 0.3131, 0.2308, 0.4937], ["Mg", 0.644, 0.3679, 0.1279], ["Mg", 0.6001, 0.6482, 0.0488], ["O", 0.1924, 0.6931, 0.3479], ["O", 0.3754, 0.1393, 0.6289], ["Mg", 0.4113, 0.9946, 0.8769], ["Mg", 0.1086, 0.9054, 0.7723], ["O", 0.9468, 0.9734, 0.7899], ["Mg", 0.8105, 0.7826, 0.8023], ["O", 0.5048, 0.2626, 0.865], ["Mg", 0.4184, 0.2779, 0.7172], ["O", 0.4661, 0.4446, 0.7112], ["Mg", 0.0342, 0.1271, 0.1739], ["Mg", 0.6314, 0.7926, 0.2435], ["O", 0.3308, 0.4654, 0.1959], ["O", 0.5673, 0.7847, 0.3975], ["O", 0.3127, 0.8185, 0.5316], ["Mg", 0.8773, 0.7222, 0.535], ["Mg", 0.5681, 0.6501, 0.4931], ["Mg", 0.8341, 0.6287, 0.0], ["Mg", 0.2728, 0.1269, 0.2331], ["O", 0.3332, 0.8956, 0.2901], ["O", 0.3901, 0.6347, 0.8865], ["O", 0.0443, 0.6961, 0.5569], ["Mg", 0.712, 0.0417, 0.2455], ["Mg", 0.765, 0.1828, 0.5195], ["Mg", 0.2678, 0.7632, 0.9223], ["O", 0.9649, 0.5809, 0.1058], ["Mg", 0.3478, 0.9668, 0.6119], ["O", 0.4931, 0.7042, 0.1668], ["Mg", 0.4806, 0.5448, 0.2397], ["O", 0.6536, 0.1947, 0.6556], ["O", 0.4994, 0.318, 0.5217], ["Mg", 0.9244, 0.5201, 0.7493], ["Mg", 0.5104, 0.7347, 0.8281], ["O", 0.6717, 0.456, 0.7958], ["O", 0.1776, 0.0008, 0.6533], ["O", 0.8312, 0.6559, 0.6918], ["Mg", 0.9866, 0.2715, 0.6157], ["O", 0.2581, 0.3309, 0.7219], ["Mg", 0.6332, 0.1559, 0.8253], ["O", 0.1449, 0.2443, 0.2477], ["Mg", 0.7985, 0.357, 0.8281], ["Mg", 0.8438, 0.5636, 0.2404], ["O", 0.1664, 0.0229, 0.1628], ["O", 0.5158, 0.971, 0.5294], ["Mg", 0.3201, 0.4964, 0.7852], ["Mg", 0.6702, 0.9162, 0.4446], ["Mg", 0.6186, 0.3863, 0.421], ["O", 0.9123, 0.1128, 0.5626], ["O", 0.8591, 0.3809, 0.6698], ["O", 0.2734, 0.3953, 0.4537], ["O", 0.7932, 0.9526, 0.0486], ["O", 0.1049, 0.4863, 0.2911], ["O", 0.7714, 0.8887, 0.2958], ["O", 0.0285, 0.4269, 0.5202], ["Mg", 0.9498, 0.141, 0.8491], ["Mg", 0.3445, 0.5414, 0.0326], ["O", 0.1139, 0.8892, 0.9429], ["Mg", 0.4594, 0.9963, 0.3547], ["Mg", 0.3761, 0.7587, 0.3866], ["O", 0.3856, 0.156, 0.3589], ["O", 0.7452, 0.6813, 0.1478], ["Mg", 0.8415, 0.4551, 0.5107], ["O", 0.3947, 0.1972, 0.1222], ["Mg", 0.2691, 0.5314, 0.3481], ["O", 0.5514, 0.4871, 0.0417]]}, "structure_after_r2scan": {"lattice_angstrom": [[11.606, 0.264, -0.099], [0.264, 11.344, -0.094], [-0.099, -0.094, 11.564]], "sites_fractional": [["Mg", 0.4196, 0.8649, 0.1483], ["Mg", 0.1513, 0.3389, 0.8629], ["O", 0.7743, 0.3256, 0.421], ["O", 0.6787, 0.1876, 0.1463], ["O", 0.2816, 0.1198, 0.8874], ["O", 0.5577, 0.3912, 0.2688], ["Mg", 0.2113, 0.1585, 0.7162], ["Mg", 0.2113, 0.0115, 0.0035], ["Mg", 0.0284, 0.5652, 0.4297], ["O", 0.9736, 0.1104, 0.0167], ["O", 0.5543, 0.7019, 0.6641], ["Mg", 0.0559, 0.7645, 0.0217], ["O", 0.0227, 0.806, 0.1793], ["Mg", 0.9454, 0.945, 0.9587], ["O", 0.5595, 0.9602, 0.2032], ["O", 0.0945, 0.5166, 0.7892], ["Mg", 0.1247, 0.6456, 0.683], ["Mg", 0.1571, 0.8848, 0.2615], ["Mg", 0.5405, 0.096, 0.0946], ["O", 0.7108, 0.9201, 0.7646], ["O", 0.6668, 0.088, 0.4119], ["O", 0.054, 0.2314, 0.7692], ["O", 0.3047, 0.4053, 0.9349], ["Mg", 0.902, 0.9768, 0.396], ["O", 0.8814, 0.4867, 0.9082], ["O", 0.1832, 0.6456, 0.0324], ["O", 0.0712, 0.9372, 0.4079], ["Mg", 0.5401, 0.14, 0.5444], ["Mg", 0.3697, 0.247, 0.9685], ["O", 0.4279, 0.8753, 0.755], ["Mg", 0.925, 0.4129, 0.057], ["Mg", 0.0835, 0.0587, 0.5273], ["Mg", 0.6794, 0.9008, 0.9345], ["O", 0.5644, 0.0319, 0.938], ["O", 0.2001, 0.766, 0.7614], ["Mg", 0.3401, 0.7298, 0.6671], ["Mg", 0.8064, 0.1265, 0.0456], ["Mg", 0.1565, 0.799, 0.4763], ["Mg", 0.8549, 0.83, 0.1652], ["Mg", 0.5217, 0.4381, 0.8792], ["O", 0.6496, 0.727, 0.9226], ["O", 0.9142, 0.7659, 0.9271], ["Mg", 0.0662, 0.5387, 0.9592], ["Mg", 0.7993, 0.2621, 0.2697], ["O", 0.6606, 0.5083, 0.5441], ["Mg", 0.6871, 0.5935, 0.7001], ["Mg", 0.1765, 0.4162, 0.6009], ["Mg", 0.0983, 0.6424, 0.2021], ["O", 0.804, 0.3997, 0.1675], ["Mg", 0.575, 0.8778, 0.6692], ["O", 0.431, 0.5814, 0.4108], ["Mg", 0.4, 0.4686, 0.5491], ["Mg", 0.1732, 0.3834, 0.1637], ["O", 0.8849, 0.1097, 0.2627], ["Mg", 0.4193, 0.2986, 0.2608], ["O", 0.8636, 0.5946, 0.4019], ["O", 0.2695, 0.5679, 0.629], ["O", 0.7876, 0.2037, 0.8913], ["O", 0.0844, 0.3769, 0.0192], ["O", 0.3502, 0.8924, 0.9992], ["O", 0.8193, 0.8866, 0.542], ["Mg", 0.1163, 0.3303, 0.3933], ["O", 0.1434, 0.2156, 0.5259], ["Mg", 0.8216, 0.0125, 0.6635], ["Mg", 0.6116, 0.3741, 0.656], ["Mg", 0.3164, 0.2287, 0.4967], ["Mg", 0.6387, 0.3643, 0.1247], ["Mg", 0.5943, 0.6457, 0.0559], ["O", 0.2077, 0.7074, 0.328], ["O", 0.3803, 0.1387, 0.6322], ["Mg", 0.411, 0.9924, 0.8795], ["Mg", 0.1093, 0.9135, 0.7703], ["O", 0.9407, 0.9733, 0.7854], ["Mg", 0.8486, 0.8077, 0.7741], ["O", 0.5086, 0.2613, 0.8713], ["Mg", 0.4124, 0.275, 0.7298], ["O", 0.4562, 0.4392, 0.7136], ["Mg", 0.0346, 0.125, 0.178], ["Mg", 0.6351, 0.7917, 0.2473], ["O", 0.3269, 0.4628, 0.198], ["O", 0.5753, 0.7814, 0.3998], ["O", 0.3161, 0.8156, 0.5275], ["Mg", 0.8764, 0.7238, 0.5272], ["Mg", 0.5646, 0.65, 0.4985], ["Mg", 0.8233, 0.6413, 0.9859], ["Mg", 0.2784, 0.1125, 0.2391], ["O", 0.3405, 0.9124, 0.2907], ["O", 0.3872, 0.6309, 0.8853], ["O", 0.0458, 0.6956, 0.5416], ["Mg", 0.7142, 0.041, 0.2498], ["Mg", 0.7648, 0.1874, 0.5119], ["Mg", 0.2647, 0.7637, 0.9203], ["O", 0.9597, 0.5829, 0.1043], ["Mg", 0.352, 0.9648, 0.6102], ["O", 0.49, 0.7045, 0.1763], ["Mg", 0.4757, 0.5419, 0.2399], ["O", 0.6696, 0.1803, 0.6589], ["O", 0.5072, 0.3163, 0.5229], ["Mg", 0.9299, 0.5137, 0.7469], ["Mg", 0.5078, 0.7275, 0.83], ["O", 0.663, 0.4617, 0.7987], ["O", 0.1816, 0.0008, 0.6532], ["O", 0.843, 0.6564, 0.6849], ["Mg", 0.9856, 0.2702, 0.6148], ["O", 0.2525, 0.33, 0.7224], ["Mg", 0.6364, 0.1475, 0.8302], ["O", 0.1458, 0.2415, 0.2502], ["Mg", 0.7934, 0.3604, 0.8267], ["Mg", 0.8396, 0.5637, 0.2328], ["O", 0.1677, 0.019, 0.161], ["O", 0.5214, 0.9678, 0.5344], ["Mg", 0.3084, 0.4971, 0.7858], ["Mg", 0.6758, 0.9123, 0.4513], ["Mg", 0.6149, 0.3894, 0.4219], ["O", 0.9147, 0.1139, 0.5535], ["O", 0.8547, 0.3797, 0.6695], ["O", 0.2711, 0.395, 0.4552], ["O", 0.7959, 0.9517, 0.0499], ["O", 0.1044, 0.4917, 0.2949], ["O", 0.7777, 0.8864, 0.3044], ["O", 0.0224, 0.4238, 0.5218], ["Mg", 0.9504, 0.1465, 0.8539], ["Mg", 0.34, 0.5387, 0.0335], ["O", 0.1139, 0.894, 0.9399], ["Mg", 0.4721, 0.9987, 0.3582], ["Mg", 0.3794, 0.7629, 0.3782], ["O", 0.39, 0.1571, 0.3622], ["O", 0.742, 0.6858, 0.1457], ["Mg", 0.8326, 0.4568, 0.5118], ["O", 0.3956, 0.1894, 0.1256], ["Mg", 0.2678, 0.5352, 0.3502], ["O", 0.5397, 0.4866, 0.0462]]}, "run_times": ["r²SCAN and HSE06 on the channel's crystal in our DFT code (8 atoms): 8 s on 16 vCPUs (Intel Xeon).", "melt, quench and vibrations of the glass with PET-MAD, 6 runs (132 atoms): 2,167 to 2,276 s each on 4 vCPUs (AMD EPYC).", "r²SCAN relaxation of the glass in our DFT code, 6 runs (132 atoms): 111 to 925 s each on 16 vCPUs (AMD EPYC, Intel Xeon).", "levels of the glass in our DFT code, once with HSE06 and twice with dielectric-dependent PBE0, 6 runs (132 atoms): 323 to 548 s each on 16 vCPUs (AMD EPYC).", "melt and quench of the insulator on the channel with PET-MAD, 10 runs (302 atoms): 716 to 2,872 s each on 16 vCPUs (AMD EPYC, Intel Xeon).", "r²SCAN relaxation of the stack in our DFT code, 10 runs (398 atoms): 146 to 767 s each on 16 vCPUs (AMD EPYC, Intel Xeon)."]}